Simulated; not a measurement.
{"formula": "YSnGe2", "space_group": "P4/mmm", "property": "electric field gradients and quadrupole couplings", "method": {"name": "r²SCAN", "program": "dft", "known_error": "In our tests on 74 crystals, 83 quadrupole couplings of various elements lay typically 10% from the measured ones, and within 25% four times in five, though small ones can be far off."}, "notes": ["The gradients are for atoms at rest. Vzz is the tensor's principal value of largest size. A coupling is the size of eQVzz/h, for the isotope's tabulated quadrupole moment Q (Stone, IAEA, INDC(NDS)-0833, 2021).", "Spin–orbit coupling is left out, which can move the gradients at and beside Sn. In our tests it moved some heavy elements' by next to nothing, and Bi's in Bi₂Se₃ by over half.", "The remaining notes are on the crystal's structure and ground state.", "r²SCAN puts grey tin, the reference for Sn, about 0.1 eV per atom too far below white tin, the metal (against the real difference in Mehl et al., arXiv:2010.07168). So a metal's formation energy can be about 0.1 eV too high for each Sn atom, as our fit to measured intermetallics also finds, with a wide scatter. That changes its energy above the hull only where elemental Sn is a competing phase."], "caution": "Some of these results are doubtful; see the notes after them.", "values": {"sites": {"Y": {"Vzz_1e21_V_per_m2": -2.25, "asymmetry": 0.0}, "Sn": {"Vzz_1e21_V_per_m2": 10.6, "asymmetry": 0.0}, "Ge": {"Vzz_1e21_V_per_m2": 13.5, "asymmetry": 0.32, "Vzz_axis": "at right angles to c", "isotope": "73Ge", "quadrupole_coupling_size_MHz": 63.8, "highest_NQR_line_MHz": 10.5}}}, "structure": {"cell": {"a": 4.616, "c": 4.103}, "sites": [["Y", "1a", 0, 0, 0], ["Sn", "1c", 0.5, 0.5, 0], ["Ge", "2e", 0, 0.5, 0.5]], "relaxed_in": "r²SCAN", "starting_structure": "a calculated one from the Alexandria database"}, "ground_state": {"method": "r²SCAN", "program": "dft", "energy_above_hull_meV_per_atom": 166, "magnetic_order": "none"}, "notes_on_the_results": {"notes": ["By Löwdin's projections, Ge's p orbital along the axis of Vzz holds 0.72 electrons, and the two across it 0.96 each on average. These counts move charge from anions to cations, so they compare only between sites with like neighbours, and to about 0.03 electron. In our tests such counts followed large changes of a gradient, but not always those of about 10%.", "At Y and Sn, a coarser mesh of k-points may change the gradient by up to a quarter, or by 0.04 × 10²¹ V/m² where it is small."]}, "run_times": {"this_property": ["r²SCAN single point with electric field gradients (4 atoms, 10,982 k-points): 20 s on 16 vCPUs (Intel Xeon).", "r²SCAN single point with electric field gradients (4 atoms, 4,394 k-points): 31 s on 4 vCPUs (Intel Xeon).", "r²SCAN single point (4 atoms, 2,420 k-points): 44 s on 4 vCPUs (Intel Xeon).", "Together these used 10 vCPU-minutes."]}}